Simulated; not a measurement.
{"formula": "C20H18N2O2S2", "space_group": "P-1", "property": "band gap", "method": {"name": "HSE06, without phonons or spin–orbit coupling, but for the values that name the coupling", "program": "dft", "known_error": ""}, "notes": ["Coordinates of k are in the reciprocal axes of the conventional cell."], "structure": {"cell": {"a": 3.771, "b": 9.304, "c": 11.843, "alpha": 94.24, "beta": 97.56, "gamma": 96.13}, "sites": [["C", "2i", 0.0056, 0.4069, 0.3556], ["C", "2i", 0.0324, 0.2858, 0.282], ["C", "2i", 0.03, 0.9149, 0.594], ["C", "2i", 0.1118, 0.5452, 0.327], ["C", "2i", 0.1642, 0.3033, 0.1774], ["C", "2i", 0.195, 0.1436, 0.5029], ["C", "2i", 0.2427, 0.0638, 0.6002], ["C", "2i", 0.2419, 0.5632, 0.224], ["C", "2i", 0.2633, 0.4436, 0.149], ["C", "2i", 0.3552, 0.2146, 0.9674], ["H", "2i", 0.0853, 0.6403, 0.3825], ["H", "2i", 0.1115, 0.609, 0.5668], ["H", "2i", 0.1548, 0.2734, 0.9216], ["H", "2i", 0.2567, 0.9206, 0.7549], ["H", "2i", 0.3496, 0.2493, 0.5072], ["H", "2i", 0.332, 0.6717, 0.2045], ["H", "2i", 0.3675, 0.4594, 0.0694], ["H", "2i", 0.3966, 0.1205, 0.9123], ["H", "2i", 0.3895, 0.7163, 0.0094], ["O", "2i", 0.4503, 0.1062, 0.6892], ["N", "2i", 0.0873, 0.8548, 0.693], ["S", "2i", 0.2048, 0.1445, 0.0924]], "relaxed_in": "r²SCAN+rVV10", "starting_structure": "a measured one from the Crystallography Open Database"}, "values": {"band_gap_eV": 1.94, "gap_type": "indirect", "valence_top_at": "zone-boundary point k = (0, 0.5, 0)", "conduction_bottom_at": "Γ", "least_direct_gap_eV": 1.97, "least_direct_gap_at": "zone-boundary point k = (0, 0.5, 0)", "band_gap_with_spin_orbit_eV": 1.94}, "ground_state": {"method": "r²SCAN+rVV10", "program": "dft", "energy_above_hull_meV_per_atom": 196, "band_gap_eV": 1.37, "magnetic_order": "none"}, "notes_on_the_results": {"notes": ["Spin–orbit coupling doesn't change the gap in r²SCAN on this structure, and so is taken not to change HSE06's."]}, "run_times": {"this_property": ["HSE06 single point with band energies (44 atoms, 48 k-points, bands at 5 k-points): 25 s on 32 vCPUs (AMD EPYC).", "r²SCAN single point, 2 runs (44 atoms): 8 s (24 k-points) and 9 s (108 k-points) on 16 vCPUs (AMD EPYC).", "r²SCAN single point with band energies, 2 runs (44 atoms, 24 k-points): 7 s (bands at 16 k-points) and 14 s (bands at 109 k-points) on 16 vCPUs (AMD EPYC).", "r²SCAN+SOC single point with band energies (44 atoms, 24 k-points, with a search for the band edges over many further k-points): 26 s on 16 vCPUs (AMD EPYC).", "Together these used 30 vCPU-minutes.", "Of these, the runs added for a study of the band edges with spin–orbit coupling (methods run: r²SCAN, r²SCAN+SOC) used 17 vCPU-minutes.", "A calculation may also rest on runs that weren't added for it."]}}